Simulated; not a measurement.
{"series": "A free film of HfO2, 6 layers of cations thick, with 4 in each, at its crystal's own lattice, doped with 1 × (1 Zr for Hf) in the cell", "what_changes": "the phase and its face", "about": "These values are gathered from the members' own records, and the series may have further members that aren't given here. A pair of members is compared in the methods that have both. The methods disagree on it if two put it in opposite orders, each by more than any stated margin, and it's otherwise too close to tell if one is within that margin. Signs are counted likewise. A percentage is null where the mean size is within the margin. Agreement between methods doesn't show that they're right.", "quantities": [{"quantity": "the segregation energy from the middle to the top layer, in eV for each atom of the first-named dopant", "methods_and_checks": ["Single points, in VASP unless another code is named, on r²SCAN+rVV10 structures that the learned potential PET-MAD searched, at 0 K with static nuclei. One-shot HSE06 is HSE06's energy and levels on r²SCAN+rVV10's orbitals, without self-consistency. Each member is in the lowest form that was found to keep its phase and its dopants' depth, and their sites in those needn't be alike. r²SCAN+rVV10's segregation energies, against 4 estimated from annealed surfaces (Y in ZrO2 and Al2O3, Ca in MgO and Mg in Al2O3): 143% off on average (our mark is 50%), and 3 are too large in size; 4 of 4 have the right sign. This missed our marks. Their trends across dopants, and the solution energies, are unchecked. A search with twice the effort, from another seed, found a lower form, by over 0.05 eV a cell, in 3 of 35 of the dopants' depths that keep their phase. The largest gain was 1.05 eV a cell, or 70% of their mean solution energy."], "members": [{"member": "monoclinic (P2₁/c), (-111)", "r²SCAN+rVV10": -0.162, "r²SCAN": -0.151, "PBEsol": -0.118, "LDA": -0.115, "one-shot HSE06": -0.117}, {"member": "monoclinic (P2₁/c), (001)", "note": "Its record lists doubts.", "r²SCAN+rVV10": -0.195, "r²SCAN": -0.177, "PBEsol": -0.153, "LDA": -0.157, "one-shot HSE06": -0.133}, {"member": "polar orthorhombic (Pca2₁), (001), with 2 × (OH⁻ added on the polarisation's positive face and H⁺ added on its negative one)", "note": "Its top is the polarisation's negative face.", "r²SCAN+rVV10": -0.144, "r²SCAN": -0.131, "PBEsol": -0.113, "LDA": -0.113, "one-shot HSE06": -0.108}, {"member": "polar orthorhombic (Pca2₁), (100)", "r²SCAN+rVV10": -0.15, "r²SCAN": -0.139, "PBEsol": -0.118, "LDA": -0.106, "one-shot HSE06": -0.107}, {"member": "tetragonal (P4₂/nmc), (101)", "note": "Its record lists doubts.", "r²SCAN+rVV10": -0.134, "r²SCAN": -0.123, "PBEsol": -0.093, "LDA": -0.109, "one-shot HSE06": -0.095}], "agreement": {"margin": 0.03, "all methods": {"on_each_member's_sign": {"agree": 5, "disagree": 0}, "on_each_pair's_order": {"agree": 1, "disagree": 0, "too_close_to_tell": 9}}, "r²SCAN against r²SCAN+rVV10": {"on_each_member's_sign": {"agree": 5, "disagree": 0}, "on_each_pair's_order": {"agree": 3, "disagree": 0, "too_close_to_tell": 7}, "mean_difference": 0.0128, "mean_absolute_difference_as_percent_of_the_mean_size": 8.2, "mean_absolute_difference_in_changes_between_members_as_percent_of_their_mean_size": null}, "PBEsol against r²SCAN+rVV10": {"on_each_member's_sign": {"agree": 5, "disagree": 0}, "on_each_pair's_order": {"agree": 4, "disagree": 0, "too_close_to_tell": 6}, "mean_difference": 0.038, "mean_absolute_difference_as_percent_of_the_mean_size": 24.2, "mean_absolute_difference_in_changes_between_members_as_percent_of_their_mean_size": null}, "LDA against r²SCAN+rVV10": {"on_each_member's_sign": {"agree": 5, "disagree": 0}, "on_each_pair's_order": {"agree": 4, "disagree": 0, "too_close_to_tell": 6}, "mean_difference": 0.037, "mean_absolute_difference_as_percent_of_the_mean_size": 23.6, "mean_absolute_difference_in_changes_between_members_as_percent_of_their_mean_size": null}, "one-shot HSE06 against r²SCAN+rVV10": {"on_each_member's_sign": {"agree": 5, "disagree": 0}, "on_each_pair's_order": {"agree": 1, "disagree": 0, "too_close_to_tell": 9}, "mean_difference": 0.045, "mean_absolute_difference_as_percent_of_the_mean_size": 28.7, "mean_absolute_difference_in_changes_between_members_as_percent_of_their_mean_size": null}}}, {"quantity": "the segregation energy from the middle to the second layer, in eV for each atom of the first-named dopant", "methods_and_checks": ["Single points, in VASP unless another code is named, on r²SCAN+rVV10 structures that the learned potential PET-MAD searched, at 0 K with static nuclei. One-shot HSE06 is HSE06's energy and levels on r²SCAN+rVV10's orbitals, without self-consistency. Each member is in the lowest form that was found to keep its phase and its dopants' depth, and their sites in those needn't be alike. r²SCAN+rVV10's segregation energies, against 4 estimated from annealed surfaces (Y in ZrO2 and Al2O3, Ca in MgO and Mg in Al2O3): 143% off on average (our mark is 50%), and 3 are too large in size; 4 of 4 have the right sign. This missed our marks. Their trends across dopants, and the solution energies, are unchecked. A search with twice the effort, from another seed, found a lower form, by over 0.05 eV a cell, in 3 of 35 of the dopants' depths that keep their phase. The largest gain was 1.05 eV a cell, or 70% of their mean solution energy."], "members": [{"member": "monoclinic (P2₁/c), (-111)", "r²SCAN+rVV10": -0.003, "r²SCAN": -0.001, "PBEsol": 0.0, "LDA": 0.001, "one-shot HSE06": 0.001}, {"member": "monoclinic (P2₁/c), (001)", "note": "Its record lists doubts.", "r²SCAN+rVV10": -0.019, "r²SCAN": -0.014, "PBEsol": -0.014, "LDA": -0.024, "one-shot HSE06": -0.008}, {"member": "polar orthorhombic (Pca2₁), (100)", "r²SCAN+rVV10": -0.019, "r²SCAN": -0.014, "PBEsol": -0.015, "LDA": -0.022, "one-shot HSE06": -0.008}, {"member": "tetragonal (P4₂/nmc), (101)", "note": "Its record lists doubts.", "r²SCAN+rVV10": 0.008, "r²SCAN": 0.009, "PBEsol": 0.007, "LDA": 0.008, "one-shot HSE06": 0.006}], "agreement": {"margin": 0.03, "all methods": {"on_each_member's_sign": {"agree": 0, "disagree": 0, "too_close_to_tell": 4}, "on_each_pair's_order": {"agree": 0, "disagree": 0, "too_close_to_tell": 6}}, "r²SCAN against r²SCAN+rVV10": {"on_each_member's_sign": {"agree": 0, "disagree": 0, "too_close_to_tell": 4}, "on_each_pair's_order": {"agree": 0, "disagree": 0, "too_close_to_tell": 6}, "mean_difference": 0.00325, "mean_absolute_difference_as_percent_of_the_mean_size": null, "mean_absolute_difference_in_changes_between_members_as_percent_of_their_mean_size": null}, "PBEsol against r²SCAN+rVV10": {"on_each_member's_sign": {"agree": 0, "disagree": 0, "too_close_to_tell": 4}, "on_each_pair's_order": {"agree": 0, "disagree": 0, "too_close_to_tell": 6}, "mean_difference": 0.00275, "mean_absolute_difference_as_percent_of_the_mean_size": null, "mean_absolute_difference_in_changes_between_members_as_percent_of_their_mean_size": null}, "LDA against r²SCAN+rVV10": {"on_each_member's_sign": {"agree": 0, "disagree": 0, "too_close_to_tell": 4}, "on_each_pair's_order": {"agree": 0, "disagree": 0, "too_close_to_tell": 6}, "mean_difference": -0.001, "mean_absolute_difference_as_percent_of_the_mean_size": null, "mean_absolute_difference_in_changes_between_members_as_percent_of_their_mean_size": null}, "one-shot HSE06 against r²SCAN+rVV10": {"on_each_member's_sign": {"agree": 0, "disagree": 0, "too_close_to_tell": 4}, "on_each_pair's_order": {"agree": 0, "disagree": 0, "too_close_to_tell": 6}, "mean_difference": 0.006, "mean_absolute_difference_as_percent_of_the_mean_size": null, "mean_absolute_difference_in_changes_between_members_as_percent_of_their_mean_size": null}}}, {"quantity": "the segregation energy from the second to the top layer, in eV for each atom of the first-named dopant", "methods_and_checks": ["Single points, in VASP unless another code is named, on r²SCAN+rVV10 structures that the learned potential PET-MAD searched, at 0 K with static nuclei. One-shot HSE06 is HSE06's energy and levels on r²SCAN+rVV10's orbitals, without self-consistency. Each member is in the lowest form that was found to keep its phase and its dopants' depth, and their sites in those needn't be alike. r²SCAN+rVV10's segregation energies, against 4 estimated from annealed surfaces (Y in ZrO2 and Al2O3, Ca in MgO and Mg in Al2O3): 143% off on average (our mark is 50%), and 3 are too large in size; 4 of 4 have the right sign. This missed our marks. Their trends across dopants, and the solution energies, are unchecked. A search with twice the effort, from another seed, found a lower form, by over 0.05 eV a cell, in 3 of 35 of the dopants' depths that keep their phase. The largest gain was 1.05 eV a cell, or 70% of their mean solution energy."], "members": [{"member": "monoclinic (P2₁/c), (-111)", "r²SCAN+rVV10": -0.159, "r²SCAN": -0.15, "PBEsol": -0.117, "LDA": -0.117, "one-shot HSE06": -0.118}, {"member": "monoclinic (P2₁/c), (001)", "note": "Its record lists doubts.", "r²SCAN+rVV10": -0.176, "r²SCAN": -0.163, "PBEsol": -0.139, "LDA": -0.133, "one-shot HSE06": -0.125}, {"member": "polar orthorhombic (Pca2₁), (100)", "r²SCAN+rVV10": -0.131, "r²SCAN": -0.124, "PBEsol": -0.103, "LDA": -0.084, "one-shot HSE06": -0.099}, {"member": "tetragonal (P4₂/nmc), (101)", "note": "Its record lists doubts.", "r²SCAN+rVV10": -0.142, "r²SCAN": -0.131, "PBEsol": -0.1, "LDA": -0.117, "one-shot HSE06": -0.102}], "agreement": {"margin": 0.03, "all methods": {"on_each_member's_sign": {"agree": 4, "disagree": 0}, "on_each_pair's_order": {"agree": 0, "disagree": 0, "too_close_to_tell": 6}}, "r²SCAN against r²SCAN+rVV10": {"on_each_member's_sign": {"agree": 4, "disagree": 0}, "on_each_pair's_order": {"agree": 2, "disagree": 0, "too_close_to_tell": 4}, "mean_difference": 0.01, "mean_absolute_difference_as_percent_of_the_mean_size": 6.6, "mean_absolute_difference_in_changes_between_members_as_percent_of_their_mean_size": null}, "PBEsol against r²SCAN+rVV10": {"on_each_member's_sign": {"agree": 4, "disagree": 0}, "on_each_pair's_order": {"agree": 2, "disagree": 0, "too_close_to_tell": 4}, "mean_difference": 0.0372, "mean_absolute_difference_as_percent_of_the_mean_size": 24.5, "mean_absolute_difference_in_changes_between_members_as_percent_of_their_mean_size": null}, "LDA against r²SCAN+rVV10": {"on_each_member's_sign": {"agree": 4, "disagree": 0}, "on_each_pair's_order": {"agree": 1, "disagree": 0, "too_close_to_tell": 5}, "mean_difference": 0.0392, "mean_absolute_difference_as_percent_of_the_mean_size": 25.8, "mean_absolute_difference_in_changes_between_members_as_percent_of_their_mean_size": null}, "one-shot HSE06 against r²SCAN+rVV10": {"on_each_member's_sign": {"agree": 4, "disagree": 0}, "on_each_pair's_order": {"agree": 0, "disagree": 0, "too_close_to_tell": 6}, "mean_difference": 0.041, "mean_absolute_difference_as_percent_of_the_mean_size": 27.0, "mean_absolute_difference_in_changes_between_members_as_percent_of_their_mean_size": null}}}, {"quantity": "the solution energy in the middle, against the dopants' and the host's own compounds, in eV for each atom of the first-named dopant", "methods_and_checks": ["Single points, in VASP unless another code is named, on r²SCAN+rVV10 structures that the learned potential PET-MAD searched, at 0 K with static nuclei. One-shot HSE06 is HSE06's energy and levels on r²SCAN+rVV10's orbitals, without self-consistency. Each member is in the lowest form that was found to keep its phase and its dopants' depth, and their sites in those needn't be alike. r²SCAN+rVV10's segregation energies, against 4 estimated from annealed surfaces (Y in ZrO2 and Al2O3, Ca in MgO and Mg in Al2O3): 143% off on average (our mark is 50%), and 3 are too large in size; 4 of 4 have the right sign. This missed our marks. Their trends across dopants, and the solution energies, are unchecked. A search with twice the effort, from another seed, found a lower form, by over 0.05 eV a cell, in 3 of 35 of the dopants' depths that keep their phase. The largest gain was 1.05 eV a cell, or 70% of their mean solution energy."], "members": [{"member": "monoclinic (P2₁/c), (-111)", "r²SCAN+rVV10": 0.007, "r²SCAN": 0.008, "PBEsol": 0.001, "LDA": -0.01, "one-shot HSE06": 0.001}, {"member": "monoclinic (P2₁/c), (001)", "note": "Its record lists doubts.", "r²SCAN+rVV10": 0.0, "r²SCAN": 0.002, "PBEsol": 0.0, "LDA": -0.008, "one-shot HSE06": -0.001}, {"member": "polar orthorhombic (Pca2₁), (001), with 2 × (OH⁻ added on the polarisation's positive face and H⁺ added on its negative one)", "note": "Its top is the polarisation's negative face.", "r²SCAN+rVV10": -0.019, "r²SCAN": -0.018, "PBEsol": -0.017, "LDA": -0.031, "one-shot HSE06": -0.018}, {"member": "polar orthorhombic (Pca2₁), (100)", "r²SCAN+rVV10": -0.018, "r²SCAN": -0.022, "PBEsol": -0.012, "LDA": -0.015, "one-shot HSE06": -0.023}, {"member": "tetragonal (P4₂/nmc), (101)", "note": "Its record lists doubts.", "r²SCAN+rVV10": -0.058, "r²SCAN": -0.058, "PBEsol": -0.052, "LDA": -0.058, "one-shot HSE06": -0.052}], "agreement": {"margin": 0.03, "all methods": {"on_each_member's_sign": {"agree": 1, "disagree": 0, "too_close_to_tell": 4}, "on_each_pair's_order": {"agree": 2, "disagree": 0, "too_close_to_tell": 8}}, "r²SCAN against r²SCAN+rVV10": {"on_each_member's_sign": {"agree": 1, "disagree": 0, "too_close_to_tell": 4}, "on_each_pair's_order": {"agree": 4, "disagree": 0, "too_close_to_tell": 6}, "mean_difference": 0.0, "mean_absolute_difference_as_percent_of_the_mean_size": null, "mean_absolute_difference_in_changes_between_members_as_percent_of_their_mean_size": null}, "PBEsol against r²SCAN+rVV10": {"on_each_member's_sign": {"agree": 1, "disagree": 0, "too_close_to_tell": 4}, "on_each_pair's_order": {"agree": 4, "disagree": 0, "too_close_to_tell": 6}, "mean_difference": 0.0016, "mean_absolute_difference_as_percent_of_the_mean_size": null, "mean_absolute_difference_in_changes_between_members_as_percent_of_their_mean_size": null}, "LDA against r²SCAN+rVV10": {"on_each_member's_sign": {"agree": 1, "disagree": 0, "too_close_to_tell": 4}, "on_each_pair's_order": {"agree": 3, "disagree": 0, "too_close_to_tell": 7}, "mean_difference": -0.0068, "mean_absolute_difference_as_percent_of_the_mean_size": null, "mean_absolute_difference_in_changes_between_members_as_percent_of_their_mean_size": null}, "one-shot HSE06 against r²SCAN+rVV10": {"on_each_member's_sign": {"agree": 1, "disagree": 0, "too_close_to_tell": 4}, "on_each_pair's_order": {"agree": 3, "disagree": 0, "too_close_to_tell": 7}, "mean_difference": -0.001, "mean_absolute_difference_as_percent_of_the_mean_size": null, "mean_absolute_difference_in_changes_between_members_as_percent_of_their_mean_size": null}}}, {"quantity": "the solution energy in the top layer, against the dopants' and the host's own compounds, in eV for each atom of the first-named dopant", "methods_and_checks": ["Single points, in VASP unless another code is named, on r²SCAN+rVV10 structures that the learned potential PET-MAD searched, at 0 K with static nuclei. One-shot HSE06 is HSE06's energy and levels on r²SCAN+rVV10's orbitals, without self-consistency. Each member is in the lowest form that was found to keep its phase and its dopants' depth, and their sites in those needn't be alike. r²SCAN+rVV10's segregation energies, against 4 estimated from annealed surfaces (Y in ZrO2 and Al2O3, Ca in MgO and Mg in Al2O3): 143% off on average (our mark is 50%), and 3 are too large in size; 4 of 4 have the right sign. This missed our marks. Their trends across dopants, and the solution energies, are unchecked. A search with twice the effort, from another seed, found a lower form, by over 0.05 eV a cell, in 3 of 35 of the dopants' depths that keep their phase. The largest gain was 1.05 eV a cell, or 70% of their mean solution energy."], "members": [{"member": "monoclinic (P2₁/c), (-111)", "r²SCAN+rVV10": -0.155, "r²SCAN": -0.143, "PBEsol": -0.117, "LDA": -0.125, "one-shot HSE06": -0.115}, {"member": "monoclinic (P2₁/c), (001)", "note": "Its record lists doubts.", "r²SCAN+rVV10": -0.195, "r²SCAN": -0.176, "PBEsol": -0.154, "LDA": -0.165, "one-shot HSE06": -0.135}, {"member": "polar orthorhombic (Pca2₁), (001), with 2 × (OH⁻ added on the polarisation's positive face and H⁺ added on its negative one)", "note": "Its top is the polarisation's negative face.", "r²SCAN+rVV10": -0.162, "r²SCAN": -0.148, "PBEsol": -0.13, "LDA": -0.144, "one-shot HSE06": -0.126}, {"member": "polar orthorhombic (Pca2₁), (100)", "r²SCAN+rVV10": -0.168, "r²SCAN": -0.16, "PBEsol": -0.131, "LDA": -0.121, "one-shot HSE06": -0.131}, {"member": "tetragonal (P4₂/nmc), (101)", "note": "Its record lists doubts.", "r²SCAN+rVV10": -0.192, "r²SCAN": -0.181, "PBEsol": -0.145, "LDA": -0.168, "one-shot HSE06": -0.148}], "agreement": {"margin": 0.03, "all methods": {"on_each_member's_sign": {"agree": 5, "disagree": 0}, "on_each_pair's_order": {"agree": 0, "disagree": 0, "too_close_to_tell": 10}}, "r²SCAN against r²SCAN+rVV10": {"on_each_member's_sign": {"agree": 5, "disagree": 0}, "on_each_pair's_order": {"agree": 2, "disagree": 0, "too_close_to_tell": 8}, "mean_difference": 0.0128, "mean_absolute_difference_as_percent_of_the_mean_size": 7.3, "mean_absolute_difference_in_changes_between_members_as_percent_of_their_mean_size": null}, "PBEsol against r²SCAN+rVV10": {"on_each_member's_sign": {"agree": 5, "disagree": 0}, "on_each_pair's_order": {"agree": 1, "disagree": 0, "too_close_to_tell": 9}, "mean_difference": 0.039, "mean_absolute_difference_as_percent_of_the_mean_size": 22.4, "mean_absolute_difference_in_changes_between_members_as_percent_of_their_mean_size": null}, "LDA against r²SCAN+rVV10": {"on_each_member's_sign": {"agree": 5, "disagree": 0}, "on_each_pair's_order": {"agree": 2, "disagree": 0, "too_close_to_tell": 8}, "mean_difference": 0.0298, "mean_absolute_difference_as_percent_of_the_mean_size": 17.1, "mean_absolute_difference_in_changes_between_members_as_percent_of_their_mean_size": null}, "one-shot HSE06 against r²SCAN+rVV10": {"on_each_member's_sign": {"agree": 5, "disagree": 0}, "on_each_pair's_order": {"agree": 1, "disagree": 0, "too_close_to_tell": 9}, "mean_difference": 0.0434, "mean_absolute_difference_as_percent_of_the_mean_size": 24.9, "mean_absolute_difference_in_changes_between_members_as_percent_of_their_mean_size": null}}}, {"quantity": "the change in the top's vacuum level over the bottom's, with the dopants in the top layer, in eV", "methods_and_checks": [{"for": ["monoclinic (P2₁/c), (-111)", "monoclinic (P2₁/c), (001)", "polar orthorhombic (Pca2₁), (100)", "tetragonal (P4₂/nmc), (101)"], "about": "Single points, in VASP unless another code is named, on r²SCAN+rVV10 structures that the learned potential PET-MAD searched, at 0 K with static nuclei. One-shot HSE06 is HSE06's energy and levels on r²SCAN+rVV10's orbitals, without self-consistency. Each member is in the lowest form that was found to keep its phase and its dopants' depth, and their sites in those needn't be alike. It hasn't been checked against measurements. A search with twice the effort, from another seed, found a lower form, by over 0.05 eV a cell, in 3 of 35 of the dopants' depths that keep their phase. The largest gain was 1.05 eV a cell, or 70% of their mean solution energy. A doped film often has several nearly tied forms, and which is lowest can change the vacuum's step by 1 eV, or as much as its whole size."}, {"for": ["polar orthorhombic (Pca2₁), (001), with 2 × (OH⁻ added on the polarisation's positive face and H⁺ added on its negative one)"], "about": "Single points, in VASP unless another code is named, on r²SCAN+rVV10 structures that the learned potential PET-MAD searched, at 0 K with static nuclei. One-shot HSE06 is HSE06's energy and levels on r²SCAN+rVV10's orbitals, without self-consistency. Each member is in the lowest form that was found to keep its phase and its dopants' depth, and their sites in those needn't be alike. It hasn't been checked against measurements. A search with twice the effort, from another seed, found a lower form, by over 0.05 eV a cell, in 3 of 35 of the dopants' depths that keep their phase. The largest gain was 1.05 eV a cell, or 70% of their mean solution energy. With hydrogen on the faces, the levels depend on which of several nearly tied arrangements is lowest. In 33 of our first 94 watered films with several forms, those within 0.1 eV of each other differed by over 0.5 eV in the vacuum's step, and by up to 1.9 eV, or 30% of an ionisation energy. A doped film often has several nearly tied forms, and which is lowest can change the vacuum's step by 1 eV, or as much as its whole size."}], "members": [{"member": "monoclinic (P2₁/c), (-111)", "r²SCAN+rVV10": -0.05, "r²SCAN": -0.05, "PBEsol": -0.05, "LDA": -0.05}, {"member": "monoclinic (P2₁/c), (001)", "note": "Its record lists doubts. ", "r²SCAN+rVV10": -0.07, "r²SCAN": -0.07, "PBEsol": -0.07, "LDA": -0.07}, {"member": "polar orthorhombic (Pca2₁), (001), with 2 × (OH⁻ added on the polarisation's positive face and H⁺ added on its negative one)", "note": "Its top is the polarisation's negative face.", "r²SCAN+rVV10": -0.02, "r²SCAN": -0.02, "PBEsol": -0.02, "LDA": -0.02}, {"member": "polar orthorhombic (Pca2₁), (100)", "r²SCAN+rVV10": -0.06, "r²SCAN": -0.06, "PBEsol": -0.05, "LDA": -0.05}, {"member": "tetragonal (P4₂/nmc), (101)", "note": "Its record lists doubts.", "r²SCAN+rVV10": -0.03, "r²SCAN": -0.03, "PBEsol": -0.03, "LDA": -0.03}], "agreement": {"margin": 0.05, "all methods": {"on_each_member's_sign": {"agree": 1, "disagree": 0, "too_close_to_tell": 4}, "on_each_pair's_order": {"agree": 0, "disagree": 0, "too_close_to_tell": 10}}, "r²SCAN against r²SCAN+rVV10": {"on_each_member's_sign": {"agree": 2, "disagree": 0, "too_close_to_tell": 3}, "on_each_pair's_order": {"agree": 0, "disagree": 0, "too_close_to_tell": 10}, "mean_difference": 0.0, "mean_absolute_difference_as_percent_of_the_mean_size": null, "mean_absolute_difference_in_changes_between_members_as_percent_of_their_mean_size": null}, "PBEsol against r²SCAN+rVV10": {"on_each_member's_sign": {"agree": 1, "disagree": 0, "too_close_to_tell": 4}, "on_each_pair's_order": {"agree": 0, "disagree": 0, "too_close_to_tell": 10}, "mean_difference": 0.002, "mean_absolute_difference_as_percent_of_the_mean_size": null, "mean_absolute_difference_in_changes_between_members_as_percent_of_their_mean_size": null}, "LDA against r²SCAN+rVV10": {"on_each_member's_sign": {"agree": 1, "disagree": 0, "too_close_to_tell": 4}, "on_each_pair's_order": {"agree": 0, "disagree": 0, "too_close_to_tell": 10}, "mean_difference": 0.002, "mean_absolute_difference_as_percent_of_the_mean_size": null, "mean_absolute_difference_in_changes_between_members_as_percent_of_their_mean_size": null}}}]}